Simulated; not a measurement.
{"formula": "Ir2HfGa", "space_group": "I4/mmm", "property": "electric field gradients and quadrupole couplings", "method": {"name": "r²SCAN", "program": "dft", "known_error": "These runs use's own PAW data, which differ from the ground state's."}, "notes": ["The gradients are for atoms at rest. Vzz is the tensor's principal value of largest size. A coupling is the size of eQVzz/h, for the isotope's tabulated quadrupole moment Q (Stone, IAEA, INDC(NDS)-0833, 2021).", "Spin–orbit coupling is left out, which can move the gradients at and beside Ir and Hf. In our tests it moved some heavy elements' by next to nothing, and Bi's in Bi₂Se₃ by over half."], "caution": "Some of these results are doubtful; see the notes after them.", "values": {"sites": {"Ir": {"Vzz_1e21_V_per_m2": 13.5, "asymmetry": 0.0, "Vzz_axis": "along c", "isotope": "191Ir", "quadrupole_coupling_size_MHz": 266, "highest_NQR_line_MHz": 133}, "Hf": {"Vzz_1e21_V_per_m2": -6.22, "asymmetry": 0.0, "isotope": "177Hf", "quadrupole_coupling_size_MHz": 507, "highest_NQR_line_MHz": 109}, "Ga": {"Vzz_1e21_V_per_m2": 1.15, "asymmetry": 0.0, "isotope": "69Ga", "quadrupole_coupling_size_MHz": 4.75, "highest_NQR_line_MHz": 2.37}}}, "structure": {"cell": {"a": 4.189, "c": 7.102}, "sites": [["Ir", "4d", 0, 0.5, 0.25], ["Hf", "2a", 0, 0, 0], ["Ga", "2b", 0, 0, 0.5]], "relaxed_in": "r²SCAN", "starting_structure": "a calculated one from the Open Quantum Materials Database"}, "ground_state": {"method": "r²SCAN", "program": "dft", "energy_above_hull_meV_per_atom": 0, "magnetic_order": "none"}, "notes_on_the_results": {"notes": ["By Löwdin's projections in the DFT code, Ir's d orbitals hold 8.05 electrons, and dxy + dx²−y² − (dxz + dyz)/2 − dz² is −0.09, with z along the axis of Vzz. These counts move charge from anions to cations, so they compare only between sites with like neighbours, and to about 0.03 electron. A positive imbalance makes Vzz more positive, but uneven p orbitals, which aren't counted, often outweigh it.", "The gradient at Ir is less sure than the known error says.", "At Hf and Ga, a coarser mesh of k-points may change the gradient by up to a quarter, or by 0.04 × 10²¹ V/m² where it is small."]}, "run_times": {"this_property": ["r²SCAN single point with electric field gradients (4 atoms, 16,384 k-points): 82 s on 4 vCPUs (Intel Xeon).", "r²SCAN single point with electric field gradients on a coarser k-mesh as a check (4 atoms, 6,400 k-points): 18 s on 4 vCPUs (Intel Xeon).", "r²SCAN single point (4 atoms, 3,456 k-points): 24 s on 4 vCPUs (AMD EPYC).", "Together these used 8.3 vCPU-minutes."]}}